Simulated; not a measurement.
{"formula": "Bi2O3", "space_group": "P2_1/c", "property": "point defect", "of": {"defect": "F on O's site", "site": ["O", "4e", 0.2771, 0.1964, 0.2086]}, "method": {"name": "HSE06 supercell at one k-point, with the atoms held where r²SCAN left them after a search in PBEsol, and corrected for its size", "program": "VASP 6.6.1, with our DFT code for the band gap and the permittivities, and pydefect 0.10.1 for the correction", "known_error": "Twenty donors' levels were 0.13 eV from measured ones on average, but the eight deeper than 0.1 eV were 0.3 off and the worst 1.2."}, "notes": ["Charges from +1 to −1 were calculated, in a supercell of 60 atoms whose images lie 10.1 Å apart. There, at one mean-value k-point, away from Γ, VASP relaxed twelve defect structures with PBEsol, and then, with r²SCAN, the best at each charge that the defect held. A relaxation stops, often at its first step in the second functional, once it is predicted to gain under 4 meV more in the first or 8 meV in the second, and that gain is counted. One that runs out of steps may have up to 50 meV left. The size correction (after Kumagai and Oba) uses a static permittivity of 22 to 42 by axis. Of three sites it is on the one that is lowest at a charge of +1, by 0.06 and 0.22 eV in PBEsol. Its other charges were started only there, and on another site its levels may differ.", "Only the nearest neighbours are listed, so longer bonds may be left out.", "In such a compound of Bi, HSE06's gap may be too wide as well as too narrow, and the levels' depths err with it.", "The remaining notes are on the crystal's structure and ground state.", "With spin–orbit coupling a gap in r²SCAN is usually too narrow, so it needn't be nearer the real one than the gap without."], "structure": {"cell": {"a": 5.869, "b": 8.224, "c": 7.514, "beta": 112.92}, "sites": [["Bi", "4e", 0.0239, 0.1822, 0.3624], ["Bi", "4e", 0.4588, 0.5418, 0.723], ["O", "4e", 0.2321, 0.5287, 0.991], ["O", "4e", 0.265, 0.5478, 0.373], ["O", "4e", 0.2771, 0.1964, 0.2086]], "relaxed_in": "r²SCAN", "starting_structure": "a measured one from the Crystallography Open Database"}, "values": {"host_band_gap_eV": 3.37, "stable_charges": [1, -1], "transition_levels": [{"charges": "+1/-1", "above_valence_band_eV": 2.88, "below_conduction_band_eV": 0.49}]}, "ground_state": {"method": "r²SCAN", "program": "our DFT code", "energy_above_hull_meV_per_atom": 0, "magnetic_order": "none"}, "notes_on_the_results": {"notes": ["VASP then ran HSE06 on four of the defect's structures and on the perfect cell, with the atoms held. Those are the states that were stable in r²SCAN or might become so, and the hybrid hasn't tested any other charge. The valence-band top is the perfect cell's highest level, moved by r²SCAN's step from its k-point to the true top, and the gap of 3.4 eV is HSE06's by our DFT code. These values leave out spin–orbit coupling, which narrows the ground state's gap by 0.28 eV.", "As the Fermi level rises through the gap, the defect's charge goes from +1 to −1. (+1/−1) lies 2.88 eV above the valence-band top and 0.49 eV below the conduction-band bottom. It takes more than one electron at once (negative U), and there the charge 0 lies 0.33 eV higher.", "Counting from the valence-band top, the study from r²SCAN's energies, in the same gap, has (+1/−1) at 2.79 eV.", "At a charge of +1, it has 4 Bi at 2.41 to 2.71 Å and 1 O at 2.94 Å, where O had 4 Bi at 2.21 to 2.64 Å and 1 O at 2.90 Å. At a charge of −1, it has 3 Bi at 2.30 to 2.57 Å and 2 O at 2.58 to 2.78 Å, where O had 4 Bi at 2.21 to 2.64 Å, and lies 1.7 Å off the site.", "The remaining notes are on the crystal's structure and ground state.", "Without spin–orbit coupling, a wide gap in r²SCAN of an oxide of Bi is typically within about 10% of the measured edge of absorption."]}, "run_times": {"this_property": ["Our DFT code, r²SCAN single point (20 atoms, 36 k-points): 8 s on 4 vCPUs (Intel Xeon).", "Our DFT code, HSE06 single point with band energies (20 atoms, 36 k-points, bands at 4 k-points): 87 s on 16 vCPUs (AMD EPYC).", "Our DFT code, r²SCAN single point with band energies (20 atoms, 60 k-points, bands at 4 k-points): 14 s on 4 vCPUs (Intel Xeon).", "Our DFT code, r²SCAN DFPT Γ-point phonons, permittivity and Born charges with their ground state (20 atoms, 48 k-points, 48-point k-mesh for the density and further k-points of its own for the field's response): 55 s on 16 vCPUs (AMD EPYC).", "pydefect, finite-size charge corrections, 20 runs: 2 to 4 s each on 4 vCPUs (AMD EPYC), summing to 52 s.", "Its runs, timed or not, include those on the perfect crystal, and the semilocal search for the defect's structures."]}}